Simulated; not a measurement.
{"formula": "Y3Se", "space_group": "R-3m", "property": "magnetic ground state among collinear orders", "method": {"name": "r²SCAN+rVV10", "program": "dft", "known_error": "On metals with no moment on V to Ni or in an f shell in our tests, it told rightly whether a magnet has a net moment or is an antiferromagnet in 4 of 7, gave moments to 7 of 18 that have no magnetic order, and made weak magnets' moments several times too large. Its competing phases and elements may have used any of our builds. Put on one zero, their energies agreed within 0.13 meV per atom in nine of ten, but about one magnetic run in fifty ended in another state."}, "notes": ["The moments are spins alone, and a site's is that within a sphere whose radius is about 0.4 of its atom's shortest bond.", "A label such as Y1 counts that element's sites, in the structure's order.", "r²SCAN+rVV10 can give a metal moments that are too large, or that the real one lacks, and can choose the wrong order."], "caution": "Some of these results are doubtful; see the notes after them.", "structure": {"cell": {"a": 3.793, "c": 28.628}, "sites": [["Y", "3a", 0, 0, 0], ["Y", "6c", 0, 0, 0.2317], ["Se", "3b", 0, 0, 0.5]], "relaxed_in": "r²SCAN+rVV10", "starting_structure": "a calculated one from the Alexandria database"}, "values": {"magnetic_order": "antiferromagnetic", "kind_of_order_is_decided_in_this_method": true, "net_moment_μB_per_formula_unit": 0.0, "site_moments_μB": {"Y1": [0.56, -0.56], "Y2": [0.2, -0.2]}, "list_of_orders": [{"order": "the ground state's order (spins opposed in none of the Y1–Y1 pairs at 3.81 Å, all of the Y2–Y2 pairs at 4.27 Å, all at 5.72 Å and none of the Y1–Y1 pairs at 6.59 Å)", "energy_meV_per_magnetic_atom": -40}, {"order": "parallel spins (0.5 μB on only 1/3 of the Y)", "energy_meV_per_magnetic_atom": 0}, {"order": "spins opposed in 2/3 of the Y1–Y1 pairs at 3.81 Å and 1/3 at 6.59 Å (0.3 μB on only 1/3 of the Y)", "energy_meV_per_magnetic_atom": 3.2}]}, "ground_state": {"method": "r²SCAN+rVV10", "program": "dft", "energy_above_hull_meV_per_atom": 42}, "notes_on_the_results": {"notes": ["By their coarse meshes of k-points, the list's energies can be several meV off.", "Spins are parallel out to 7.59 Å, and opposed in all of the Y1–Y1 pairs at 9.79 Å and in none at 10.04 Å. That leaves out the Y atoms with smaller moments. The spins form alternating (001) layers, 9.5 Å apart. The pairs that Se bridges at over 140° are Y–Se–Y at 5.75 Å (180°), all opposed.", "This is the lowest state found from six collinear starts. The list's distances and energies, per magnetic atom, are from rougher runs with fewer k-points, on the structure relaxed from parallel spins. With the two compared states relaxed and with the full k-points, this state lies 47 meV per magnetic atom below parallel spins. The list leaves out further states, from +44 up. The atoms that count as magnetic here are 1/3 of the Y."]}}